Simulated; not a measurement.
{"property": "how strain changes a hop's barrier", "host": "wurtzite AlN", "formula": "AlN", "defect": "Mg on a site of Al paired with a vacancy of Al", "symbol": "Mg_Al–v_Al", "method": "Plane-wave PAW DFT, in a supercell of 160 sites with one k-point away from Γ, Gaussian smearing of 0.01 eV and no symmetry, at 0 K and without vibrations, dispersion or spin–orbit coupling. The starts are the lowest form and the highest saddle of the lowest path for long-range travel that a search with elastic bands had found in r²SCAN, without strain and with an older build. That path keeps the vacancy within 4.4 Å of the guest. r²SCAN relaxed the atoms to 0.005 eV/Å without strain, and to 0.01 at each strain of the series. The saddle, to twice those forces, came from a minimum-mode search that tested its curvature and order once but not its ends, and was mostly followed by relaxations across that mode and our own Newton steps along it. HSE06 and PBEsol each moved the atoms again, without strain. Each method has its own lattice and elastic constants, and its cutoff's middle is 570 eV in r²SCAN, 510 eV in HSE06 and 510 eV in PBEsol. Each relaxed cell was searched for lower electronic states. A strained one starts from the unstrained structure and magnetic order, so another form may come lower under strain. Dipoles come from the stress less the perfect supercell's, averaged over the defect's own symmetry. Charged formation energies have Kumagai and Oba's correction, with r²SCAN's static permittivity and its slope in the strain. Their dipoles take the band edge's own slope, in place of the program's estimated offset. A barrier is a plain difference of energies.", "known_error": "This kind missed its check against measurements. The main methods missed five measured migration volumes, all small, by 93% of their mean size on average. Only one was in a host with a gap, germanium, where r²SCAN has the right sign but over twice the size. No saddle's anisotropy was checked. A migration volume can depend on the supercell's size, mostly in oxides and Ge. In r²SCAN a larger supercell changed 13 of 77 migration volumes by over 10% and 0.5 Å³, with a median of 19% among those. Ten of them were among the 32 in oxides, and two among the five in Ge.", "definitions": "Strain and stress are positive in tension. The conventional cell's a lies along x and its b in the plane of x and y, and tensors are listed as xx, yy, zz, yz, xz and xy. The elastic dipole is minus the formation energy's slope in the strain, with the atoms' chemical potentials fixed. The relaxation volume is that energy's slope in the pressure, where 1 Å³ is 6.24 meV/GPa. It's the crystal's change of volume at a fixed number of sites. An atom's listed neighbours are only its nearest, and may leave out bonds that are over about a tenth longer. So these volumes and the series leave out the new site that a vacancy's atom may take elsewhere, which its formation volume and enthalpy would include. A charged defect's values depend on where its electrons go, and have the Fermi level tied to the valence band's top unless they name the conduction band. Where a strain splits either edge, dipoles and slopes take its mean. The barrier is the saddle's energy over the lowest form's, which needn't lie beside it, and leaves out the defect's formation. The migration dipole is the saddle's less the mean over the lowest form's orientations, and a positive migration volume means that pressure raises the barrier. Under biaxial strain the crystal is a film on the named plane with a free face, and under uniaxial stress a bar along the named direction with free sides, both by linear elasticity. Slopes are for the printed orientation under each equivalent plane or direction. The series takes at each sign the one that lowers the energy most, as if the defect could turn, and does so for the form and the saddle separately, so it gives the easiest copy of this hop, which needn't be enough for long-range travel. The barrier's slopes hold only while a strain splits the lowest form's orientations by less than kT.", "notes": ["The guest and the vacancy have formal charges of one sign, so the pair may not stay together.", "Another saddle on the path lay within 0.15 eV of this one, and could become the highest under strain.", "Another form lay within 0.15 eV of the lowest, and could fall below it under strain.", "At the charge -4: In the search this pair lay above its separated parts at every Fermi level, so it isn't bound, and would last only while they can't move.", "This charge needn't be the stable one at a given Fermi level.", "Without strain, one such path runs only within one plane, or any equivalent one, and the search found none as low that spreads further.", "In r²SCAN the correction for the charge's images gives +4 Å³ of the relaxation volume of the saddle, which is less sure for that."], "host_crystal": {"space_group": "P6_3mc", "a_b_c_Å": {"r²SCAN": [3.107, 3.107, 4.979], "HSE06": [3.105, 3.105, 4.968], "PBEsol": [3.113, 3.113, 4.982]}, "volume_per_atom_Å3": {"r²SCAN": 10.41, "HSE06": 10.37, "PBEsol": 10.45}, "bulk_modulus_GPa": {"r²SCAN": 210, "HSE06": 212, "PBEsol": 200}, "elastic_constants_in_r²SCAN_GPa": {"C11": 407, "C12": 137, "C13": 105, "C33": 383, "C44": 123, "C66": 135}, "band_gap_eV": {"r²SCAN": 4.91, "HSE06": 5.62, "PBEsol": 4.11}, "gap_under_pressure_meV_per_GPa": {"r²SCAN": 42.1, "HSE06": 43.7, "PBEsol": 41.2}}, "lowest_form": {"charge": -4, "net_spin_μB": 0, "structure_in_r²SCAN": {"point_group_within_0.1_Å": "m", "in_words": "One Mg has 4 N at 2.01 to 2.05 Å, and lies on a site of Al, which in the perfect crystal has 4 neighbours at a mean 1.89 Å. A site of Al, which in the perfect crystal has 4 neighbours at a mean 1.89 Å, is empty, with 3 N at 2.08 to 2.11 Å and 1 N at 2.39 Å from its middle. The host's other largest moves are N by 0.49 Å.", "nearest_atoms_Å": ["Mg 1.55 -0.90 1.24", "N -0.09 -1.88 0.64", "N 1.57 1.02 0.64", "N 3.23 -1.87 0.63", "N 1.56 -0.90 3.29", "N -3.27 1.89 -1.85", "N 0.17 1.90 -1.88", "N -1.55 -1.11 -1.89", "N -1.54 0.89 1.15"]}, "Bader_charges_and_volumes_in_r²SCAN": "Mg +1.69 e and 4.8 Å³; the perfect host's Al +2.50 e and 3.7 Å³; the perfect host's N -2.50 e and 17.1 Å³", "elastic_dipole_eV": {"r²SCAN": [34.5, 34.9, -12.0, -0.1, 0.1, 0.3], "HSE06": [35.5, 35.9, -10.7, -0.1, 0.1, 0.3], "PBEsol": [33.2, 33.5, -13.0, -0.1, 0.1, 0.3]}, "relaxation_volume_Å3": {"r²SCAN": 13.1, "HSE06": 13.8, "PBEsol": 12.6}, "relaxation_volume_with_the_Fermi_level_at_the_conduction_band_Å3": {"r²SCAN": -13.8, "HSE06": -14.2, "PBEsol": -13.8}}, "saddle": {"charge": -4, "net_spin_μB": 0, "structure_in_r²SCAN": {"point_group_within_0.1_Å": "1", "in_words": "One Mg has 4 N at 1.97 to 2.09 Å, and lies on a site of Al, which in the perfect crystal has 4 neighbours at a mean 1.89 Å. One Al lies between the sites, with 1 N at 1.75 Å and 2 N at 2.01 to 2.07 Å. A site of Al, which in the perfect crystal has 4 neighbours at a mean 1.89 Å, is empty, with 4 N at 1.92 to 2.14 Å from its middle. A site of Al, which in the perfect crystal has 4 neighbours at a mean 1.89 Å, is empty, with 4 N at 1.90 to 2.07 Å from its middle.", "nearest_atoms_Å": ["Mg -1.70 -0.43 1.74", "Al 0.47 0.42 -0.35", "N 1.57 -0.47 -1.40", "N -0.25 2.15 -1.23", "N 0.00 -1.26 1.21", "N 1.30 1.27 1.26", "N -1.79 -0.29 -1.25", "N -3.38 -1.40 1.17", "N -1.76 1.52 1.18", "N 3.11 2.34 -1.32", "N -1.73 -0.43 3.83", "N -0.15 -3.37 -1.35"]}, "Bader_charges_and_volumes_in_r²SCAN": "Mg +1.69 e and 4.8 Å³; Al +2.47 e and 4.2 Å³", "elastic_dipole_eV": {"r²SCAN": [35.9, 25.0, -12.1, 2.1, -1.2, -5.9], "HSE06": [36.6, 25.8, -10.9, 2.1, -1.1, -5.8], "PBEsol": [34.1, 24.4, -12.8, 1.8, -0.8, -5.5]}, "relaxation_volume_Å3": {"r²SCAN": 11.0, "HSE06": 11.6, "PBEsol": 10.6}, "relaxation_volume_with_the_Fermi_level_at_the_conduction_band_Å3": {"r²SCAN": -15.9, "HSE06": -16.4, "PBEsol": -15.8}}, "hop": {"largest_moves_between_its_ends": "Al by (-1.5, -2.6, 0.0) Å", "barrier_eV": {"r²SCAN": 2.37, "HSE06": 2.38, "PBEsol": 2.17}, "migration_dipole_eV": {"r²SCAN": [1.1, -9.7, -0.1, 2.1, -1.2, -5.9], "HSE06": [0.9, -9.9, -0.2, 2.1, -1.1, -5.8], "PBEsol": [0.7, -8.9, 0.1, 1.8, -0.8, -5.5]}, "migration_volume_Å3": {"r²SCAN": -2.1, "HSE06": -2.2, "PBEsol": -2.0}, "slopes_of_the_barrier": {"meV_per_%_of_biaxial_strain": {"(0 0 1)": {"r²SCAN": 85, "HSE06": 89, "PBEsol": 83}}, "meV_per_%_of_strain_under_uniaxial_stress": {"[1 0 0]": {"r²SCAN": -40, "HSE06": -38, "PBEsol": -34}, "[1 1 0]": {"r²SCAN": 131, "HSE06": 132, "PBEsol": 122}, "[0 1 0]": {"r²SCAN": 0, "HSE06": 1, "PBEsol": -2}}}, "classical_rates_with_an_assumed_prefactor_of_1e13_per_s": {"at_400_°C": {"log10_of_hops_per_s": {"r²SCAN": -4.8, "HSE06": -4.8, "PBEsol": -3.3}, "factor_at_1_GPa_of_pressure": {"r²SCAN": 1.3, "HSE06": 1.3, "PBEsol": 1.2}, "range_of_the_methods_in_decades": 1.6}, "at_1000_°C": {"log10_of_hops_per_s": {"r²SCAN": 3.6, "HSE06": 3.6, "PBEsol": 4.4}, "factor_at_1_GPa_of_pressure": {"r²SCAN": 1.1, "HSE06": 1.1, "PBEsol": 1.1}, "range_of_the_methods_in_decades": 0.8}}}, "agreement_of_the_methods": "Each of the defect's volumes and slopes has 3 methods. Of the 8 that aren't close to zero, they agree on every sign, and their range is a median 7% of the largest size.", "series_in_r²SCAN": {"hydrostatic_pressure": {"volume_change_%": [-1.5, 0.0, 1.5], "pressure_GPa": [3.24, 0.0, -3.05], "lowest_form": {"mean_distance_from_Mg_to_its_4_nearest_N_Å": [2.013, 2.025, 2.038], "mean_distance_from_an_empty_site_of_Al_to_its_neighbours_Å": [2.141, 2.17, 2.198]}, "saddle": {"mean_distance_from_Mg_to_its_4_nearest_N_Å": [2.015, 2.026, 2.037], "mean_distance_from_an_empty_site_of_Al_to_its_neighbours_less_any_that_has_left_its_site_Å": [1.987, 2.003, 2.02]}, "barrier_eV": [2.335, 2.373, 2.416]}, "biaxial_strain_on_(0 0 1)": {"strain_%": [-2.0, -1.0, 0.0, 1.0, 2.0], "stress_GPa": [-10.58, -5.08, 0.0, 4.68, 8.97], "volume_change_per_unit_strain": 1.45, "lowest_form": {"mean_distance_from_Mg_to_its_4_nearest_N_Å": [2.001, 2.013, 2.025, 2.038, 2.051], "mean_distance_from_an_empty_site_of_Al_to_its_neighbours_Å": [2.1, 2.136, 2.17, 2.198, 2.224]}, "saddle": {"mean_distance_from_Mg_to_its_4_nearest_N_Å": [2.002, 2.014, 2.026, 2.039, 2.053], "mean_distance_from_an_empty_site_of_Al_to_its_neighbours_less_any_that_has_left_its_site_Å": [1.97, 1.986, 2.003, 2.021, 2.04]}, "barrier_eV": [2.221, 2.292, 2.373, 2.46, 2.547]}, "uniaxial_stress_along_[1 0 0]_unless_another_is_named": {"strain_%": [-1.0, 0.0, 1.0], "stress_GPa": [-3.56, 0.0, 3.39], "volume_change_per_unit_strain": 0.52, "lowest_form": {"direction": ["[1 0 0]", null, "[1 1 0]"], "mean_distance_from_Mg_to_its_4_nearest_N_Å": [2.021, 2.025, 2.03], "mean_distance_from_an_empty_site_of_Al_to_its_neighbours_Å": [2.16, 2.17, 2.18]}, "saddle": {"direction": ["[1 1 0]", null, "[1 0 0]"], "mean_distance_from_Mg_to_its_4_nearest_N_Å": [2.022, 2.026, 2.032], "mean_distance_from_an_empty_site_of_Al_to_its_neighbours_less_any_that_has_left_its_site_Å": [1.998, 2.003, 2.011]}, "barrier_eV": [2.246, 2.373, 2.334]}}, "run_times": ["r²SCAN relaxation and search for lower states of the perfect supercell, in the DFT code (160 atoms): 79 s on 8 vCPUs (AMD EPYC).", "r²SCAN relaxation and search for lower states, in the DFT code (159 atoms): 153 s on 8 vCPUs (Intel Xeon).", "r²SCAN relaxations and searches for lower states under strain of the perfect supercell, in the DFT code, 4 runs (160 atoms): 119 to 241 s each on 8 vCPUs (AMD EPYC).", "r²SCAN relaxations and searches for lower states under strain, in the DFT code (159 atoms): 984 s on 8 vCPUs (Intel Xeon).", "r²SCAN saddle search and search for lower states, in the DFT code (159 atoms): 656 s on 8 vCPUs (Intel Xeon).", "r²SCAN saddle searches and searches for lower states under strain, in the DFT code (159 atoms): 763 s on 8 vCPUs (AMD EPYC).", "HSE06 relaxation and search for lower states of the perfect supercell, in the DFT code (160 atoms): 27 s on one H200.", "HSE06 relaxation and search for lower states, in the DFT code (159 atoms): 21 s on one H200.", "HSE06 saddle search and search for lower states, in the DFT code (159 atoms): 25 s on one H200.", "PBEsol relaxation and search for lower states of the perfect supercell, in the DFT code (160 atoms): 36 s on 8 vCPUs (AMD EPYC).", "PBEsol relaxation and search for lower states, in the DFT code (159 atoms): 53 s on 8 vCPUs (AMD EPYC).", "PBEsol saddle search and search for lower states, in the DFT code (159 atoms): 222 s on 8 vCPUs (Intel Xeon)."]}